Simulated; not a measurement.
{"formula": "C12H12Br2CdN4O6", "space_group": "Fdd2", "property": "relaxed structure and formation energy", "method": {"name": "r²SCAN+rVV10", "program": "dft", "known_error": "On molecular and organic crystals with hydrogen in our tests, none with a Hubbard U, it put 14 formation energies 0.1 eV per atom below their measured enthalpies, and made volumes 5% too small, on average. Its competing phases and elements may have used any of our builds. Put on one zero, their energies agreed within 0.13 meV per atom in nine of ten, but about one magnetic run in fifty ended in another state."}, "notes": ["The hull is built from a list of measured and predicted phases of these elements, in the same method. Most of those were relaxed by a learned potential and then loosely by DFT, which in a few left the potential's cell as it was.", "The formation energy leaves out zero-point energy, which matters with so much hydrogen.", "An organic compound can lie far above the hull and still keep, since its bonds change only over high barriers.", "The groups are judged by their atoms' distances, and leave out bonds to metals.", "A label such as C1 counts that element's sites, in the structure's order.", "The formation energy is relative to hcp Cd, graphite, O₂ molecules, N₂ molecules, H₂ molecules and solid Br₂.", "Our list of phases has no other structure of this formula, so none was compared.", "The gap in r²SCAN+rVV10 is typically 20 to 30% too narrow, by our tests."], "values": {"formation_energy_eV_per_atom": -0.176, "energy_above_hull_meV_per_atom": 473, "cohesive_energy_eV_per_atom": 4.53, "band_gap_eV": 2.18, "gap_is_direct": true, "least_direct_gap_eV": 2.18, "density_g_per_cm3": 2.25, "volume_Å3_per_atom": 11.57, "magnetic_order": "none", "covalent_groups_of_non_metals_per_formula_unit": {"C6H6N2O3": 2}, "dimensions_of_bonding": 1, "is_polar": true, "nearest_neighbours_Å": {"C–H": 1.08, "O–N": 1.23, "C–C": 1.37, "Cd–O": 2.35, "H–Br": 2.67}, "neighbours": {"Cd": "2 O at 2.35 Å (179° apart) and 4 Br (2 at 2.73 and 2 at 2.74 Å) [CdO₂Br₄ octahedron]", "C1 and C6": "1 H at 1.08 Å, 1 N at 1.35 to 1.36 Å and 1 C at 1.37 to 1.39 Å (N–C–C 119 to 123°)", "C2": "2 C at 1.39 and 1.40 Å and 1 N at 1.46 Å", "C3": "1 H at 1.08 Å and 2 C at 1.37 and 1.39 Å (C–C–C 120°)", "C4": "3 H at 1.09 Å and 1 C at 1.49 Å", "C5": "3 C (1 at 1.39, 1 at 1.40 and 1 at 1.49 Å)", "O1 and O2": "1 N at 1.23 Å", "O3": "1 N at 1.30 Å and 1 Cd at 2.35 Å (N–O–Cd 125°)", "N1": "2 O at 1.23 Å (124° apart) and 1 C at 1.46 Å", "N2": "1 O at 1.30 Å and 2 C at 1.35 and 1.36 Å", "H1, H2, H3, H4, H5 and H6": "1 C at 1.08 to 1.09 Å", "Br": "1 H at 2.67 Å (bonded to another atom) and 2 Cd at 2.73 and 2.74 Å (Cd–Br–Cd 90°)"}, "shortest_distances_of_other_pairs_Å": {"Cd–Cd": 3.89}, "lowest_mixture_of_other_formulas": [{"formula": "NH4Br", "space_group": "P-43m", "share_of_atoms": 0.324, "formation_energy_eV_per_atom": -0.6, "structure_is_from": "the Materials Project"}, {"formula": "C", "share_of_atoms": 0.243}, {"formula": "C3H3O3N3", "space_group": "C2/c", "share_of_atoms": 0.162, "formation_energy_eV_per_atom": -0.711, "structure_is_from": "the Materials Project"}, {"formula": "CdCO3", "space_group": "R-3c", "share_of_atoms": 0.135, "formation_energy_eV_per_atom": -1.547, "structure_is_from": "the Materials Project"}, {"formula": "NH4HCO3", "space_group": "Pccn", "share_of_atoms": 0.135, "formation_energy_eV_per_atom": -0.965, "structure_is_from": "the Materials Project"}], "energy_above_that_mixture_meV_per_atom": 473}, "structure": {"cell": {"a": 15.563, "b": 56.585, "c": 3.888}, "sites": [["Cd", "8a", 0, 0, 0.0011], ["C", "16b", 0.0083, 0.2164, 0.577], ["C", "16b", 0.0215, 0.1745, 0.6287], ["C", "16b", 0.0224, 0.3047, 0.198], ["C", "16b", 0.0961, 0.4039, 0.6043], ["C", "16b", 0.0985, 0.1746, 0.4406], ["C", "16b", 0.1246, 0.4465, 0.574], ["O", "16b", 0.0138, 0.1338, 0.6609], ["O", "16b", 0.0767, 0.3456, 0.4615], ["O", "16b", 0.1074, 0.2366, 0.2548], ["N", "16b", 0.0165, 0.3473, 0.2595], ["N", "16b", 0.0813, 0.2167, 0.386], ["H", "16b", 0.0225, 0.2666, 0.1172], ["H", "16b", 0.0385, 0.4098, 0.4702], ["H", "16b", 0.0813, 0.305, 0.3453], ["H", "16b", 0.0678, 0.4488, 0.4176], ["H", "16b", 0.1297, 0.3909, 0.4463], ["H", "16b", 0.0767, 0.3942, 0.8347], ["Br", "16b", 0.0475, 0.0315, 0.4992]], "relaxed_in": "r²SCAN+rVV10", "before_relaxation": {"source": "a measured one from the Crystallography Open Database", "space_group": "Fdd2", "cell": {"a": 15.743, "b": 57.01, "c": 3.962}, "sites": [["Cd", "8a", 0, 0, 0], ["C", "16b", 0.0088, 0.2175, 0.5525], ["C", "16b", 0.0212, 0.1758, 0.6315], ["C", "16b", 0.0223, 0.3033, 0.1825], ["C", "16b", 0.0949, 0.4044, 0.6625], ["C", "16b", 0.0985, 0.1755, 0.4655], ["C", "16b", 0.1236, 0.4465, 0.5855], ["O", "16b", 0.0127, 0.1362, 0.7275], ["O", "16b", 0.0821, 0.3439, 0.4245], ["O", "16b", 0.1101, 0.2365, 0.2415], ["N", "16b", 0.0192, 0.3456, 0.2685], ["N", "16b", 0.0827, 0.217, 0.3785], ["H", "16b", 0.0214, 0.268, 0.0836], ["H", "16b", 0.0424, 0.4071, 0.7805], ["H", "16b", 0.0641, 0.3001, 0.349], ["H", "16b", 0.0708, 0.4468, 0.4622], ["H", "16b", 0.0891, 0.4012, 0.4463], ["H", "16b", 0.1216, 0.3909, 0.7849], ["Br", "16b", 0.0459, 0.0309, 0.4856]]}}, "measured": ["The calculation began from the structure of COD 2009781 (Hu et al., Acta Crystallographica C, 1994, doi:10.1107/S0108270193011473)."], "notes_on_the_results": {"notes": ["DFT reaches this structure both by itself and after a learned potential has taken the relaxation's first steps. No distortion of lower symmetry was looked for, except any that an order of spins or orbitals brings, so the crystal may be unstable against one.", "Through its 2 O and 4 Br, Cd shares edges with 2 Cd. That count leaves out C and N.", "The strongest bonds, judged by their lengths, form chains, and the shortest contact between those is O–H at 2.22 Å. Between atoms other than H it is C–O at 3.23 Å.", "No moments survive from a start with parallel spins.", "The band gap is direct, at the zone-boundary point k = (1, 0, 0). Here k is in the reciprocal axes of the conventional cell."]}, "run_times": {"relaxation_and_ground_state": ["The learned potential PET-MAD, first guess at the structure, which DFT may not use (74 atoms): 79 s on 4 vCPUs (AMD EPYC).", "r²SCAN+rVV10 single point, 2 runs (74 atoms, 36 k-points, spin-polarised): 41 to 49 s each on 16 vCPUs (AMD EPYC).", "r²SCAN+rVV10 relaxation, 4 runs (74 atoms): from 18 s (15 k-points, 3 steps) to 1.7 min (36 k-points, 12 steps) on 16 vCPUs (AMD EPYC), summing to 3.5 min.", "r²SCAN+rVV10 single point with band energies, 3 runs (74 atoms, 36 k-points): from 27 s (bands at 7 k-points) to 53 s (bands at 43 k-points) on 16 vCPUs (AMD EPYC), summing to 2.1 min.", "Together these used 2.0 vCPU-hours."]}}